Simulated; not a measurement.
{"material": "amorphous Ta₆₆Zr₂₂Si₁₂ oxide", "family": "amorphous high-κ oxides", "design": {"base": "Ta", "second": "Si", "second_percent": 12, "third": "Zr", "third_percent": 22, "fourth": null, "fourth_percent": 0, "nitrogen": 0}, "nominal_atomic_percent": {"O": 69.97, "Si": 3.6, "Ta": 19.82, "Zr": 6.61}, "method": "One cell of this glass, which learned potentials quenched from the melt and DFT then relaxed. One cell's values scatter about the glass's. Springs kept the hot anions from pairing. So fast a quench leaves more disorder than a real glass has, and the composition may really crystallise or unmix. VASP then calculated the cells in r²SCAN+rVV10 at one k-point, without spin. A cell counts as relaxed if no force is over 0.15 eV/Å. A learned potential proposes how the ions follow a strain or a field, and directions in which it slides are pinned. That can leave one cell's modulus a fifth too high. The moduli are Voigt's averages, an upper bound. Neighbours are counted within 1.32 times the cation's usual distance to its three nearest anions, and their means are over the cations. The mean bond length averages each kind of bond's median. The formation energy is from the elements' crystals and molecules, whose runs had their own cutoff and k-meshes, with no correction. The electrons' responses are plain r²SCAN's. The spectrum is of independent electrons on a finer mesh, with the empty bands raised by HSE06's shift. Tauc's line is fitted where α is 30,000 to 200,000 per cm, and no gap is given where it ends well below the cells' lowest transitions. The index is at 633 nm, from ε∞ in a finite field, with that spectrum's dispersion.", "check_against_measurements": {"summary": "Against measurements on dense films and bulk glasses of oxides and oxynitrides, this method's mean error, and its root-mean-square error in a change, were: density 1% low and 5% (45 cases); Young's modulus 18% low and 21% (29 cases); index 1% high and 3% (34 cases); dielectric constant κ 3% low and 37% (76 cases); Tauc gap 13% low and 23% (31 cases, and 1 with no value). Over amorphous materials of all sorts, they were 1% high and 2% for 50 bond lengths, and 1% high and 13% for 53 coordination numbers. No formation energy or thermal conductivity was compared.", "properties": {"density": {"bar": "met", "least_change_taken_as_resolved": "12%"}, "Young's modulus": {"bar": "missed, with an error in a change of 21% (23% among films), against a bar of 11% and 64% for predicting no change", "least_change_taken_as_resolved": "26%"}, "refractive index": {"bar": "missed, with an error in a change of 4.1% among films, against a bar of 3.5% and 19% for predicting no change", "least_change_taken_as_resolved": "7%"}, "dielectric constant κ": {"bar": "missed, with an error in a change of 37% (45% among films), against a bar of 15% and 90% for predicting no change", "least_change_taken_as_resolved": "57%"}, "Tauc gap": {"bar": "missed, with an error in a change of 23%, against a bar of 9% and 39% for predicting no change", "least_change_taken_as_resolved": "26%"}, "mean bond length": {"bar": "missed, with an error in a change of 2.7% among films, against a bar of 2% and 22% for predicting no change", "least_change_taken_as_resolved": "4%"}, "mean coordination number": {"bar": "missed, with an error in a change of 13% (15% among films), against a bar of 10% and 69% for predicting no change", "least_change_taken_as_resolved": "17%"}}}, "atoms_in_the_cell": {"O": 70, "Si": 3, "Ta": 20, "Zr": 7}, "density_g_per_cm3": 6.415, "youngs_modulus_gpa": 76.599, "mean_coordination": 5.633, "mean_bond_length_angstrom": 1.973, "formation_energy_ev_per_atom": -3.145, "static_dielectric_constant": 15.251, "refractive_index": 2.025, "tauc_gap_ev": 4.917, "bulk_modulus_gpa": 63.445, "shear_modulus_gpa": 29.489, "electronic_dielectric_constant": 3.948, "hse06_gap_between_levels_at_gamma_ev": 4.838, "failures": [], "structure_from_the_learned_potential": {"cubic_cell_side_angstrom": 11.255, "positions_angstrom": {"O": [[10.849, 2.491, 10.62], [1.971, 2.037, 2.91], [4.611, 0.757, 10.775], [8.596, 7.607, 10.313], [3.349, 2.68, 9.096], [10.673, 8.739, 0.036], [9.355, 0.173, 0.127], [7.695, 1.903, 2.983], [5.136, 2.7, 1.443], [2.738, 10.628, 3.52], [0.139, 10.88, 6.85], [1.466, 6.384, 0.361], [8.419, 5.541, 4.579], [9.547, 5.172, 10.85], [2.266, 9.141, 7.473], [1.657, 5.95, 7.933], [7.346, 0.824, 8.698], [11.092, 8.601, 2.957], [9.992, 5.319, 7.037], [8.048, 3.165, 7.909], [3.593, 6.989, 9.448], [3.746, 4.734, 10.896], [3.55, 5.222, 5.35], [4.404, 2.943, 4.168], [9.329, 10.266, 9.141], [5.28, 9.779, 2.045], [8.973, 0.648, 6.49], [2.803, 0.008, 6.175], [5.439, 9.472, 4.759], [0.817, 1.383, 5.002], [6.849, 0.443, 1.039], [7.442, 9.451, 7.102], [7.475, 10.508, 3.454], [4.327, 9.42, 10.488], [0.382, 3.941, 1.49], [9.899, 11.013, 3.199], [0.902, 4.307, 4.193], [6.395, 4.506, 3.126], [3.388, 2.329, 6.291], [5.518, 2.462, 7.621], [1.99, 9.231, 1.41], [6.584, 4.922, 6.707], [10.647, 8.13, 7.53], [2.779, 5.011, 2.417], [10.546, 1.448, 8.445], [8.271, 7.539, 2.99], [4.532, 4.774, 8.02], [6.971, 9.69, 10.597], [5.85, 0.35, 6.251], [5.836, 3.32, 10.09], [2.602, 7.47, 3.545], [4.861, 8.218, 7.502], [9.23, 4.581, 2.216], [6.877, 2.785, 5.396], [1.81, 8.838, 9.825], [2.106, 0.678, 8.61], [0.796, 2.944, 7.304], [0.85, 6.599, 5.305], [2.469, 2.654, 0.32], [9.923, 2.869, 5.347], [7.396, 6.037, 0.851], [4.539, 10.616, 8.095], [1.176, 9.341, 5.173], [1.446, 4.369, 9.899], [8.328, 2.665, 11.098], [8.628, 9.628, 1.476], [7.322, 5.56, 9.465], [9.98, 2.03, 1.985], [5.186, 0.678, 3.579], [9.336, 9.068, 5.22]], "Si": [[1.593, 10.186, 6.47], [8.218, 6.104, 10.716], [5.852, 10.417, 3.457]], "Ta": [[7.225, 1.427, 6.927], [3.572, 8.836, 8.877], [0.143, 6.519, 6.995], [6.477, 4.178, 8.556], [5.986, 2.617, 3.1], [3.07, 5.249, 9.118], [10.903, 1.681, 6.491], [2.215, 5.648, 4.183], [7.866, 5.687, 2.726], [5.701, 9.669, 6.645], [1.7, 9.084, 3.369], [9.301, 9.122, 3.368], [1.157, 8.223, 0.129], [9.803, 3.523, 0.591], [2.009, 4.537, 0.769], [5.593, 10.496, 0.295], [8.888, 9.413, 10.819], [8.619, 0.488, 1.995], [4.298, 2.591, 10.983], [3.693, 1.146, 7.769]], "Zr": [[1.104, 2.421, 9.249], [4.913, 3.775, 5.977], [9.531, 9.794, 7.092], [8.522, 4.316, 6.007], [9.035, 1.262, 9.742], [3.034, 1.209, 4.333], [0.187, 2.632, 3.399]]}}, "structure_relaxed_by_dft": {"cubic_cell_side_angstrom": 11.224, "positions_angstrom": {"O": [[10.785, 2.492, 10.594], [1.974, 1.99, 2.882], [4.613, 0.775, 10.643], [8.563, 7.62, 10.253], [3.323, 2.781, 9.024], [10.634, 8.781, 0.029], [9.274, 0.202, 0.124], [7.687, 1.927, 2.992], [5.063, 2.665, 1.437], [2.809, 10.58, 3.556], [0.168, 10.853, 6.871], [1.414, 6.387, 0.424], [8.397, 5.512, 4.556], [9.554, 5.202, 10.832], [2.251, 9.039, 7.436], [1.688, 5.881, 7.865], [7.3, 0.81, 8.684], [11.082, 8.537, 2.918], [10.0, 5.278, 7.003], [8.037, 3.111, 7.877], [3.576, 6.908, 9.427], [3.709, 4.716, 10.893], [3.561, 5.227, 5.336], [4.383, 2.936, 4.165], [9.308, 10.288, 9.113], [5.267, 9.735, 2.028], [8.962, 0.648, 6.476], [2.818, 11.219, 6.205], [5.422, 9.433, 4.736], [0.859, 1.352, 4.994], [6.798, 0.453, 1.066], [7.417, 9.466, 7.083], [7.466, 10.491, 3.459], [4.285, 9.349, 10.498], [0.362, 3.922, 1.517], [9.906, 10.986, 3.185], [0.923, 4.272, 4.186], [6.331, 4.494, 3.118], [3.389, 2.328, 6.293], [5.522, 2.448, 7.624], [1.978, 9.299, 1.401], [6.609, 4.892, 6.662], [10.62, 8.105, 7.522], [2.774, 4.984, 2.404], [10.535, 1.452, 8.425], [8.223, 7.537, 3.001], [4.576, 4.786, 7.97], [6.931, 9.711, 10.531], [5.729, 0.346, 6.282], [5.788, 3.375, 10.076], [2.635, 7.454, 3.517], [4.855, 8.139, 7.487], [9.164, 4.579, 2.211], [6.852, 2.73, 5.384], [1.797, 8.786, 9.796], [2.166, 0.682, 8.673], [0.846, 2.911, 7.287], [0.837, 6.595, 5.254], [2.404, 2.625, 0.258], [9.927, 2.838, 5.305], [7.369, 6.044, 0.831], [4.499, 10.52, 8.105], [1.153, 9.335, 5.141], [1.4, 4.382, 9.891], [8.268, 2.703, 11.07], [8.597, 9.606, 1.474], [7.355, 5.535, 9.413], [9.946, 2.025, 1.972], [5.189, 0.678, 3.578], [9.346, 9.059, 5.203]], "Si": [[1.602, 10.132, 6.462], [8.212, 6.114, 10.675], [5.838, 10.375, 3.437]], "Ta": [[7.188, 1.381, 6.895], [3.557, 8.758, 8.866], [0.165, 6.502, 6.962], [6.474, 4.166, 8.523], [5.949, 2.588, 3.084], [3.06, 5.162, 9.065], [10.908, 1.659, 6.478], [2.219, 5.633, 4.162], [7.794, 5.689, 2.718], [5.659, 9.607, 6.63], [1.729, 9.068, 3.348], [9.303, 9.095, 3.345], [1.135, 8.231, 0.161], [9.76, 3.546, 0.601], [1.973, 4.541, 0.753], [5.547, 10.479, 0.274], [8.849, 9.424, 10.778], [8.581, 0.5, 2.01], [4.262, 2.602, 10.937], [3.731, 1.141, 7.758]], "Zr": [[1.106, 2.396, 9.264], [4.903, 3.785, 5.961], [9.509, 9.768, 7.08], [8.533, 4.278, 5.974], [8.988, 1.308, 9.704], [3.032, 1.207, 4.34], [0.188, 2.601, 3.39]]}}, "run_times": ["melt and quench on the learned potential PET-MAD-S 1.6 (with VASP's single points, to correct its pressure), 6 runs (100 to 103 atoms): 4,906 to 6,166 s each on 4 vCPUs (AMD EPYC, Intel Xeon).", "r²SCAN+rVV10 relaxation in VASP, 6 runs (100 to 103 atoms): 576 to 783 s each on 16 vCPUs (AMD EPYC, Intel Xeon).", "r²SCAN response to a field in VASP, 4 runs (100 to 103 atoms): 1,508 to 3,324 s each on 16 vCPUs (AMD EPYC, Intel Xeon).", "r²SCAN+rVV10 force constants in VASP, 4 runs (100 to 103 atoms): 516 to 1,100 s each on 16 vCPUs (AMD EPYC, Intel Xeon).", "r²SCAN+rVV10 elastic constants in VASP, 6 runs (100 to 103 atoms): 963 to 1,800 s each on 16 vCPUs (AMD EPYC, Intel Xeon).", "HSE06 levels in VASP, 4 runs (100 to 103 atoms): 225 to 306 s each on 16 vCPUs (AMD EPYC).", "r²SCAN optical spectrum in VASP, 4 runs (100 to 103 atoms): 432 to 787 s each on 16 vCPUs (AMD EPYC, Intel Xeon)."]}